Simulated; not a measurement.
{"formula": "RaMn(PO4)2", "space_group": "C2/m", "property": "Bader charges", "method": {"name": "r²SCAN+U (U = 1.7 eV on Mn), with Bader's analysis of the density", "program": "our DFT code", "known_error": "In our tests on over 100 crystals, our DFT code's and VASP's mean charges of an element differed by 0.01 e in the median, and by about 0.3 e at most, in perchlorates, where our DFT code's match a calculation with all the electrons."}, "notes": ["Sites are numbered by element in the order of the structure's list, and are given only where an element's atoms differ by 0.05 e or more.", "A Bader charge is not an oxidation state: in a salt it's usually smaller, and in an alloy it also counts how the atoms share the space.", "Our own script averages the atoms' charges, and gives any maximum of the density on a bond between two like atoms of a non-metal or metalloid to those atoms.", "The values leave out spin–orbit coupling.", "The remaining notes are on the crystal's structure and ground state.", "Nearly all the compounds of Ra from which the hull is built are copies of like elements' compounds, so a missing competing phase is likelier than usual.", "In our tests on oxides, the gap in r²SCAN with a U missed measured ones by 0.5 eV on average, and was about as often too wide as too narrow.", "r²SCAN+U can choose the wrong magnetic order, or give one to a crystal that really has none."], "values": {"mean_charges_e": {"Ra": 1.75, "Mn": 2.15, "P": 3.88, "O": -1.46}, "charges_of_unlike_sites_e": {"O1": -1.41, "O2": -1.56, "O3": -1.43}, "mean_basin_volumes_Å3": {"Ra": 28.4, "Mn": 6.5, "P": 2.8, "O": 14.9}}, "structure": {"cell": {"a": 8.04, "b": 5.138, "c": 7.878, "beta": 95.29}, "sites": [["Ra", "2a", 0, 0, 0], ["Mn", "2c", 0, 0, 0.5], ["P", "4i", 0.3705, 0, 0.6902], ["O", "4i", 0.2301, 0, 0.5466], ["O", "4i", 0.3201, 0, 0.8711], ["O", "8j", 0.0178, 0.2553, 0.3278]], "relaxed_in": "r²SCAN+U (U = 1.7 eV on Mn)", "starting_structure": "a guess, made by putting other elements into another crystal's structure, with its cell estimated from like compounds, by learned potentials and a fit to DFT's volumes"}, "ground_state": {"method": "r²SCAN+U", "program": "our DFT code", "energy_above_hull_meV_per_atom": 0, "magnetic_order": "antiferromagnetic"}, "run_times": {"this_property": ["Our DFT code, r²SCAN+U single point with Bader charges (24 atoms, 128 k-points, spin-polarised): 61 s on 16 vCPUs (Intel Xeon)."]}}